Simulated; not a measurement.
{"formula": "ZrNi3As2", "space_group": "C2/m", "property": "electric field gradients and quadrupole couplings", "method": {"name": "r²SCAN", "program": "our DFT code", "known_error": "In our tests on 74 crystals, 83 quadrupole couplings of various elements lay typically 10% from the measured ones, and within 25% four times in five, though small ones can be far off."}, "notes": ["The gradients are for atoms at rest. Vzz is the tensor's principal value of largest size. A coupling is the size of eQVzz/h, for the isotope's tabulated quadrupole moment Q (Stone, IAEA, INDC(NDS)-0833, 2021). A site's number counts its element's sites in the structure's order."], "caution": "Some of these results are doubtful; see the notes after them.", "structure": {"cell": {"a": 15.099, "b": 3.726, "c": 9.222, "beta": 105.67}, "sites": [["Zr", "2a", 0, 0, 0], ["Zr", "4i", 0.1527, 0, 0.6992], ["Ni", "2d", 0, 0.5, 0.5], ["Ni", "4i", 0.0392, 0, 0.3403], ["Ni", "4i", 0.2139, 0, 0.389], ["Ni", "4i", 0.3214, 0, 0.0303], ["Ni", "4i", 0.3768, 0, 0.7942], ["As", "4i", 0.197, 0, 0.1331], ["As", "4i", 0.3585, 0, 0.5374], ["As", "4i", 0.4621, 0, 0.2074]], "relaxed_in": "r²SCAN", "starting_structure": "a calculated one from the Alexandria database"}, "values": {"sites": {"Zr1": {"Vzz_1e21_V_per_m2": 6.11, "asymmetry": 0.4, "isotope": "91Zr", "quadrupole_coupling_size_MHz": 26.0, "highest_NQR_line_MHz": 7.58}, "Zr2": {"Vzz_1e21_V_per_m2": -2.95, "asymmetry": 0.87, "isotope": "91Zr", "quadrupole_coupling_size_MHz": 12.6, "highest_NQR_line_MHz": 3.39}, "Ni1": {"Vzz_1e21_V_per_m2": -5.93, "asymmetry": 0.65, "isotope": "61Ni", "quadrupole_coupling_size_MHz": 23.2, "highest_NQR_line_MHz": 12.4}, "Ni2": {"Vzz_1e21_V_per_m2": -4.99, "asymmetry": 0.29, "isotope": "61Ni", "quadrupole_coupling_size_MHz": 19.6, "highest_NQR_line_MHz": 9.92}, "Ni3": {"Vzz_1e21_V_per_m2": 1.56, "asymmetry": 0.15, "isotope": "61Ni", "quadrupole_coupling_size_MHz": 6.12, "highest_NQR_line_MHz": 3.07}, "Ni4": {"Vzz_1e21_V_per_m2": 1.04, "asymmetry": 0.95, "isotope": "61Ni", "quadrupole_coupling_size_MHz": 4.06, "highest_NQR_line_MHz": 2.32}, "Ni5": {"Vzz_1e21_V_per_m2": 1.87, "asymmetry": 0.55, "isotope": "61Ni", "quadrupole_coupling_size_MHz": 7.31, "highest_NQR_line_MHz": 3.84}, "As1": {"Vzz_1e21_V_per_m2": -1.05, "asymmetry": 0.61, "Vzz_axis": "along b", "isotope": "75As", "quadrupole_coupling_size_MHz": 7.92, "highest_NQR_line_MHz": 4.2}, "As2": {"Vzz_1e21_V_per_m2": -3.08, "asymmetry": 0.69, "Vzz_axis": "at 70° to its shortest bond (to Ni)", "isotope": "75As", "quadrupole_coupling_size_MHz": 23.2, "highest_NQR_line_MHz": 12.5}, "As3": {"Vzz_1e21_V_per_m2": 4.31, "asymmetry": 0.52, "Vzz_axis": "at 23° to its shortest bond (to Ni)", "isotope": "75As", "quadrupole_coupling_size_MHz": 32.4, "highest_NQR_line_MHz": 16.9}}}, "ground_state": {"method": "r²SCAN", "program": "our DFT code", "energy_above_hull_meV_per_atom": 28, "magnetic_order": "none"}, "notes_on_the_results": {"notes": ["By Löwdin's projections, As1's p orbital along the axis of Vzz holds 1.33 electrons, and the two across it 1.31 each on average; As2's p orbital along the axis of Vzz holds 1.32 electrons, and the two across it 1.30 each on average; As3's p orbital along the axis of Vzz holds 1.26 electrons, and the two across it 1.31 each on average. These counts move charge from anions to cations, so they compare only between sites with like neighbours, and to about 0.03 electron. In our tests an imbalance of under 0.2 electron followed the gradient poorly.", "The gradient at Ni1, Ni2, Ni3, Ni4 and Ni5 is less sure than the known error says. In our repeats of gradients over 0.3 × 10²¹ V/m² that passed our other checks, our DFT code's and VASP's sizes differed by over a quarter at 17 of 48 sites of Ni and 12 of 44 of Ir, against 4% of all others.", "At Zr1, Zr2, Ni1, Ni2, Ni3, Ni4 and Ni5, a coarser mesh of k-points may change the gradient by up to a quarter, or by 0.04 × 10²¹ V/m² where it is small.", "Where the asymmetry is near 1, Vzz's sign and axis say little."]}, "run_times": {"this_property": ["Our DFT code, r²SCAN single point with electric field gradients, 2 runs (18 atoms): 28 s (432 k-points) and 70 s (960 k-points) on 16 vCPUs (AMD EPYC).", "Our DFT code, r²SCAN single point (18 atoms, 432 k-points): 54 s on 16 vCPUs (AMD EPYC).", "Together these used 41 vCPU-minutes."]}}